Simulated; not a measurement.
{"formula": "KMgF3", "space_group": "Pm-3m", "property": "the electronic and static permittivities, Born charges and optical vibrations at Γ", "method": {"name": "the dielectric response, starting from the crystal as relaxed in r²SCAN0", "program": "our DFT code", "run_in": "r²SCAN0", "as_run": ["Our DFT code calculated the response to a field and the vibrations at Γ by perturbation theory in r²SCAN0, for the relaxed crystal."], "by_quantity": ["birefringence: r²SCAN0, of the electrons alone, at long wavelengths; in size", "refractive index: r²SCAN0, of the electrons alone, at long wavelengths"], "in_general": "Perturbation theory gives the electronic permittivity and, except in most magnets, the Born charges. Where it can't take the ground state's functional, another stands in. Harmonic vibrations give the ions' part. Against measurements, r²SCAN's electronic permittivity was typically 5% off (HSE06's 2%), at worst 31% high or 66% low, and the top frequency 3%. Across 120 crystals, r²SCAN's static permittivity was typically 4% off below 20, and 21% above. Our DFT code gives the electrons' response and force constants. A repeat uses VASP. Our own scripts take slopes where runs give only forces or Berry phases, impose symmetry and sum rules, find the modes, and apply Gonze and Lee's formulas."}, "notes": ["Our DFT code calculated the response to a field and the vibrations at Γ by perturbation theory in r²SCAN0, for the relaxed crystal."], "structure": {"cell": {"a": 3.956}, "sites": [["K", "1a", 0, 0, 0], ["Mg", "1b", 0.5, 0.5, 0.5], ["F", "3c", 0, 0.5, 0.5]], "relaxed_in": "r²SCAN0", "starting_structure": "a measured one from the Crystallography Open Database"}, "values": {"electronic_permittivity": 1.96, "static_permittivity": 6.0, "refractive_index": 1.402, "birefringence": 0, "lowest_optical_vibration_at_Γ_in_cm⁻¹": 163, "highest_vibration_at_Γ_without_the_longitudinal_shift_in_cm⁻¹": 484, "highest_vibration_at_Γ_with_the_longitudinal_shift_in_cm⁻¹": 579}, "notes_on_the_results": {"notes": ["Electronic permittivity ε∞, with the ions held: 1.96. Well below the gap and above the vibrations, the mean gives a refractive index of 1.402.", "Born charges in e, as means over directions: K +1.17, Mg +2.01, F −1.06.", "Static permittivity, with the ions free and the cell held: 5.95. Of the 3.99 that the ions add to the mean, 2.19 comes from the vibration at 163 cm⁻¹ (kinetic energy 67% K and 27% F), 1.23 from that at 302 cm⁻¹ (56% F and 43% Mg) and 0.57 from that at 484 cm⁻¹ (69% F and 31% Mg). The polar vibrations' mean frequency, weighted by what each adds and taken over inverse squares, is 202 cm⁻¹.", "Optical vibrations at Γ, without the longitudinal shift, in cm⁻¹: 163* (×3), 201 (×3), 302* (×3), 484* (×3). Those marked * are infrared-active. The lowest one's kinetic energy is 67% K and 27% F, and the highest one's 69% F and 31% Mg. With the field that a long polar wave brings, the highest frequency in any direction is 579 cm⁻¹, and that vibration's kinetic energy is 51% F and 47% Mg."]}, "run_times": {"this_calculation": ["Our DFT code, r²SCAN0 DFPT Γ-point phonons with their ground state (5 atoms, 128 k-points): 51 s on 16 vCPUs (AMD EPYC).", "Our DFT code, r²SCAN0 single point (5 atoms, 54 k-points): 11 s on 16 vCPUs (AMD EPYC).", "Our DFT code, r²SCAN0 DFPT permittivity and Born charges with their ground state (5 atoms, 54 k-points): 6 s on 16 vCPUs (AMD EPYC).", "Together these used 18 vCPU-minutes."]}}